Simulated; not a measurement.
{"molecule": "PdO2", "what": "The cross section and rate for the ionisation of palladium dioxide by electrons, with its polarisability, in the gas", "formula": "O2Pd", "about": "Each species is calculated as one molecule in vacuum, in its lowest form found. Molecules are chosen to fill series, and some have never been made.", "series": ["The ions of MO2, in the gas"], "method": {"structure": "The lowest form found of the neutral, a triplet, from starts that the learned potential OrbMol-v2 proposed. It was relaxed in ωB97X-D3(BJ), in PySCF.", "cross_section": "The binary-encounter-Bethe (BEB) model of Kim and Rudd (Phys. Rev. A 50, 3954), a formula with no fitted constant, on the binding and kinetic energies of Hartree–Fock orbitals from PySCF 2.15.1. Those are in def2-TZVP. The highest level is moved to ωB97M-V's vertical ionisation energy, as is any that lies above that, and the others keep Hartree–Fock's energies, which are often too deep. The rates depend strongly on those levels, so they're rougher than the peak. It's the total over all the ions that a collision gives, but leaves out excitation followed by autoionisation. Orbitals of like energies are listed together. Atoms beyond Ne have that basis uncontracted, and SBKJC core potentials, after Huo and Kim (Chem. Phys. Lett. 319, 576). Ionisation from those cores is left out. With a transition metal, Hartree–Fock can settle in another electronic state than DFT's, which wasn't tested for here. Where a repeat of such a molecule found another state, the peak moved by up to 14%.", "dipole_and_polarisability": "ωB97M-V without its VV10 term, in PySCF, with all electrons in x2c-TZVPPall and diffuse functions. The polarisability is the electronic part alone, from the dipole in small static fields."}, "checks_against_measurements": ["On 1 measured peak cross section of a transition metal's compound, BEB on Hartree–Fock's levels is off by 0.30 Å² (2.0%), but that is too few to judge. BEB on G₀W₀'s levels is off by 9.7%.", "The rates, and the cross sections away from the peak, aren't checked.", "On 16 measured polarisabilities (of hydrides, halides, three metallocenes and OsO4), ωB97M-V is off by a mean of 0.31 Å³ (3.6%), which passes the limit of 6% that was set beforehand, as do its trends. It had no case like this one, so this counts as unchecked."], "doubts": ["Some of these results are doubtful; see the notes after them."], "vertical_ionisation_energy_eV": {"ωB97M-V": 10.09, "PBE0-D3(BJ)": 10.13, "r²SCAN-D4": 10.21, "B2GP-PLYP-D3(BJ)": 10.22}, "Hartree–Fock_orbitals_[binding_eV,kinetic_eV,electrons]": [[11.7, 58.7, 1, "moved to the ionisation energy"], [12.1, 54.9, 1], [12.3, 72.3, 1], [13.5, 67.1, 1], [14.1, 56.7, 1], [14.2, 70.1, 1], [14.5, 83.0, 2], [14.8, 86.4, 1], [15.4, 72.0, 1], [15.4, 87.1, 1], [16.4, 86.7, 2], [16.9, 67.9, 1], [17.8, 67.8, 1], [19.5, 69.0, 1], [19.5, 76.4, 2], [31.4, 78.2, 2], [35.2, 81.3, 1], [37.4, 84.3, 1], [70.3, 70.5, 2], [71.6, 71.3, 1], [73.8, 70.6, 2], [76.0, 71.3, 1], [110.6, 44.9, 1], [113.8, 45.0, 1], [560.2, 794.6, 4]], "BEB_cross_section_Å²": {"12 eV": 0.0844, "15 eV": 0.45, "20 eV": 1.66, "30 eV": 3.77, "50 eV": 5.86, "70 eV": 6.61, "100 eV": 6.88, "200 eV": 6.1, "500 eV": 3.94, "1000 eV": 2.48}, "its_peak": {"eV": 100, "Å²": 6.88}, "BEB_rate_coefficient_for_Maxwellian_electrons_m³_per_s": {"kT = 2 eV": {"value": 7.4e-17, "with_the_methods'_highest_and_lowest_ionisation_energies": [7.2e-17, 7.4e-17]}, "kT = 3 eV": {"value": 7.5e-16, "with_the_methods'_highest_and_lowest_ionisation_energies": [7.3e-16, 7.5e-16]}, "kT = 5 eV": {"value": 5.9e-15, "with_the_methods'_highest_and_lowest_ionisation_energies": [5.9e-15, 5.9e-15]}, "kT = 10 eV": {"value": 3.7e-14, "with_the_methods'_highest_and_lowest_ionisation_energies": [3.7e-14, 3.7e-14]}}, "in_ωB97M-V": {"dipole_moment_D": 1.04, "mean_polarisability_Å³": 6.46}, "atoms_in_ωB97X-D3(BJ)_Å": "Pd 0.000 0.000 0.000; O -0.853 1.033 1.270; O 0.818 -0.992 -1.217", "notes_on_the_results": {"doubts": ["The quintet of PdO2 lies too close to its triplet to be sure of its spin.", "The singlet of PdO2 lies too close to its triplet to be sure of its spin.", "In ωB97M-V, PdO2 is a mixture of spins (⟨S²⟩ is 2.86, against 2.00 for a pure triplet), and no energy is corrected for that.", "In ωB97M-V, PdO2⁺ at the neutral's structure is a mixture of spins (⟨S²⟩ is 2.48, against 0.75 for a pure doublet), and no energy is corrected for that."]}, "run_times": ["ωB97X-D3(BJ) relaxations of a neutral species, with its vibrations, and its single points in four functionals and with spin–orbit coupling, and its ions at that structure, its Hartree–Fock orbitals and its dipole in small fields, in PySCF (3 atoms): 471 s on 4 vCPUs (AMD EPYC).", "ωB97X-D3(BJ) single points of a neutral and its cation, with the neutral's Hartree–Fock orbitals and G0W0 levels, in PySCF (3 atoms): 203 s on 4 vCPUs (AMD EPYC)."]}